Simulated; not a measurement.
{"formula": "Nb2PdSi2", "space_group": "C2/m", "property": "relaxed structure and formation energy", "method": {"name": "r²SCAN", "program": "dft", "known_error": "On alloys and other crystals with few anions or none in our tests, it missed measured formation enthalpies by 0.05 eV per atom and volumes by 1.5% on average. Its competing phases and elements may have used any of our builds. Put on one zero, their energies agreed within 0.13 meV per atom in nine of ten, but about one magnetic run in fifty ended in another state."}, "notes": ["A learned potential took the relaxation's first steps, and DFT finished it. No distortion of lower symmetry was looked for, except any that an order of spins or orbitals brings, so the crystal may be unstable against one.", "The hull is built from a list of measured and predicted phases of these elements, in the same method. Most of those were relaxed by a learned potential and then loosely by DFT, which in a few left the potential's cell as it was.", "In our tests the cohesive energies of 22 transition metals missed by 0.4 eV per atom on average, and a compound carries its elements' errors in proportion.", "The states at the Fermi level are averaged over about 0.1 eV.", "A label such as Nb1 counts that element's sites, in the structure's order.", "The formation energy is relative to bcc Nb, fcc Pd (ferromagnetic in r²SCAN, unlike the real metal; the moments lower that metal by about 10 meV per Pd atom) and diamond Si.", "Our list of phases has no other structure of this formula, so none was compared."], "values": {"formation_energy_eV_per_atom": -0.657, "energy_above_hull_meV_per_atom": 38, "cohesive_energy_eV_per_atom": 5.92, "band_gap_eV": 0.0, "states_at_fermi_level_per_eV_per_atom": 0.2, "unenhanced_sommerfeld_coefficient_mJ_per_K2_per_mol_of_atoms": 0.48, "density_g_per_cm3": 7.53, "volume_Å3_per_atom": 15.37, "magnetic_order": "none", "dimensions_of_bonding": 3, "is_polar": false, "nearest_neighbours_Å": {"Si–Si": 2.33, "Pd–Si": 2.35, "Nb–Si": 2.62}, "neighbours": {"Nb1": "6 Si (2 at 2.65, 2 at 2.66 and 2 at 2.78 Å), 4 Pd (1 at 2.90, 2 at 2.93 and 1 at 3.23 Å) and 4 Nb (2 at 3.09, 1 at 3.23 and 1 at 3.36 Å)", "Nb2": "6 Si (2 at 2.62, 2 at 2.74 and 2 at 3.02 Å), 2 Pd at 2.98 Å and 6 Nb at 3.09 to 3.53 Å", "Pd": "4 Si (2 at 2.35, 1 at 2.38 and 1 at 2.42 Å), 6 Nb at 2.90 to 3.23 Å and 2 Pd at 3.03 Å", "Si1": "1 Si at 2.33 Å, 3 Pd (2 at 2.35 and 1 at 2.42 Å) and 5 Nb (2 at 2.65, 1 at 2.74 and 2 at 2.78 Å)", "Si2": "1 Pd at 2.38 Å, 1 Si at 2.40 Å and 7 Nb at 2.62 to 3.02 Å"}, "lowest_mixture_of_other_formulas": [{"formula": "Nb5Si3", "space_group": "I4/mcm", "share_of_atoms": 0.571, "formation_energy_eV_per_atom": -0.738, "structure_is_from": "the Materials Project"}, {"formula": "Pd2Si", "space_group": "P-62m", "share_of_atoms": 0.3, "formation_energy_eV_per_atom": -0.683, "structure_is_from": "the Materials Project"}, {"formula": "NbSi2", "space_group": "P6_422", "share_of_atoms": 0.129, "formation_energy_eV_per_atom": -0.535, "structure_is_from": "the Materials Project"}], "energy_above_that_mixture_meV_per_atom": 38}, "structure": {"cell": {"a": 10.244, "b": 3.702, "c": 9.344, "beta": 119.84}, "sites": [["Nb", "4i", 0.0311, 0, 0.1872], ["Nb", "4i", 0.1985, 0, 0.6012], ["Pd", "4i", 0.2934, 0, 0.1451], ["Si", "4i", 0.3692, 0, 0.938], ["Si", "4i", 0.469, 0, 0.608]], "relaxed_in": "r²SCAN", "before_relaxation": {"source": "a calculated one from the Open Quantum Materials Database", "space_group": "C2/m", "cell": {"a": 10.253, "b": 3.735, "c": 9.35, "beta": 119.64}, "sites": [["Nb", "4i", 0.0301, 0, 0.1869], ["Nb", "4i", 0.1972, 0, 0.6001], ["Pd", "4i", 0.2931, 0, 0.1455], ["Si", "4i", 0.3691, 0, 0.9366], ["Si", "4i", 0.4677, 0, 0.6077]]}}, "notes_on_the_results": {"notes": ["No lower state came from starting with parallel spins.", "It has no gap, as the valence and conduction bands overlap, by at least 0.47 eV."]}, "run_times": {"relaxation_and_ground_state": ["The learned potential PET-MAD, first guess at the structure, which DFT may not use (10 atoms): 11 s on 4 vCPUs (AMD EPYC).", "r²SCAN single point, 2 runs (10 atoms): 12 s (81 k-points, spin-polarised) and 13 s (225 k-points, light settings) on 4 vCPUs (AMD EPYC).", "r²SCAN single point, 3 runs (10 atoms): from 6 s (225 k-points, spin-polarised, light settings) to 10 s (675 k-points) on 16 vCPUs (AMD EPYC), summing to 23 s.", "r²SCAN relaxation (10 atoms, 280 k-points, 8 steps): 16 s on 16 vCPUs (AMD EPYC).", "r²SCAN single point with band energies, 4 runs (10 atoms, 384 k-points): from 6 s (bands at 26 k-points) to 27 s (bands at 1,434 k-points) on 16 vCPUs (AMD EPYC), summing to 57 s.", "Together these used 28 vCPU-minutes."]}}